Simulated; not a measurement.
{"formula": "ThRu2", "space_group": "Fd-3m", "property": "magnetic moments under pressure", "method": {"name": "r²SCAN, from cells of slightly less and more volume with the shape and atoms relaxed, at 0 K", "program": "dft", "known_error": "In our tests of r²SCAN on three strongly magnetic metals, the net moment's fall with pressure was within 12% of the measured one in two of them, but three times too small in YFe₂, and in 29 crystals whose d ln m/d ln V was 1 or more, another meta-GGA found no magnetic order in half, and typically differed by a factor of two in the rest."}, "notes": ["The values leave out spin–orbit coupling.", "The remaining notes are on the crystal's structure and ground state.", "The magnetic orders were compared without spin–orbit coupling, which is strong on Ru, and can change which is lowest."], "caution": "The crystal's structure or ground state is in some doubt; see the notes after the results.", "structure": {"origin_choice": 2, "cell": {"a": 7.638}, "sites": [["Th", "8a", 0.125, 0.125, 0.125], ["Ru", "16d", 0.5, 0.5, 0.5]], "relaxed_in": "r²SCAN", "starting_structure": "a measured one from the Crystallography Open Database"}, "values": {"log_moment_slope_with_log_volume": 9.19, "hydrostatic_bulk_modulus_GPa": 177}, "ground_state": {"method": "r²SCAN", "program": "dft", "energy_above_hull_meV_per_atom": 59, "magnetic_order": "ferrimagnetic", "kind_of_order_is_decided_in_this_method": false}, "notes_on_the_results": {"notes": ["With 2% less and more volume (steps of 0.02 in ln V), and the shape and atoms relaxed, in the same magnetic order, the pressure changes by +3.69 and −3.38 GPa, which is a bulk modulus of 177 GPa.", "The integral of the spin density's size, which is 0.21 μB per atom, changes by −19.29% when squeezed and by +17.45% when stretched, so d ln m/d ln V is 9.19. The net moment changes by −0.081 and +0.041 μB per formula unit.", "The remaining notes are on the crystal's structure and ground state.", "The magnetic order is undecided, since the lowest states are too close to rank with confidence. DFT often gives a metal weak moments that the real one lacks, so this one's may not be real.", "In its magnetic order, a distortion strains the crystal by up to 0.8%, which is averaged out in the structure that is given."]}, "run_times": {"this_property": ["r²SCAN relaxation in a fixed cell, 7 runs (12 atoms, 500 k-points, spin-polarised): from 40 s (2 steps) to 58 s (3 steps) on 16 vCPUs (AMD EPYC), summing to 5.9 min."]}}